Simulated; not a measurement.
{"formula": "CaMgCrO4F", "space_group": "C2/c", "property": "phonon spectrum", "method": {"name": "harmonic phonons by finite displacements in r²SCAN+U", "program": "Our DFT code for the forces and phonopy 4.13 for the interpolation, with our own scripts for the force constants and sums", "known_error": "In our tests of r²SCAN, 11 of 136 crystals with a measured structure had an imaginary mode, and in 7 crystals whose lowest mode was at 20i to 73i cm⁻¹, VASP's lay within 9 cm⁻¹ of it."}, "notes": ["The force constants are from frozen waves at 6 distinct wavevectors, on a superlattice that is at least 11 Å across.", "The LO–TO splitting is from Born charges and ε∞ found by perturbation theory in our DFT code with PBEsol+U, on the crystal as relaxed in PBEsol+U, with a U of 2.8 eV on Cr, so the longitudinal modes and the highest frequency are less sure than the rest.", "The optical frequencies at Γ are without the shift of the longitudinal modes.", "The zone's boundary is listed only where a wave doubles the cell.", "A negative frequency is an imaginary one.", "Wavevectors q are in the reciprocal axes of the conventional cell. After ≡ comes the shortest equivalent one.", "The remaining notes are on the crystal's structure and ground state.", "r²SCAN+U can choose the wrong magnetic order, or give one to a crystal that really has none."], "caution": "Some of these results are doubtful; see the notes after them.", "structure": {"cell": {"a": 6.661, "b": 8.969, "c": 7.075, "beta": 112.92}, "sites": [["Ca", "4e", 0, 0.3323, 0.25], ["Mg", "4a", 0, 0, 0], ["Cr", "4e", 0, 0.6777, 0.25], ["O", "8f", 0.1128, 0.212, 0.6205], ["O", "8f", 0.1742, 0.441, 0.922], ["F", "4e", 0, 0.0813, 0.25]], "relaxed_in": "r²SCAN+U (U = 1 eV on Cr)", "starting_structure": "a calculated one from the Open Quantum Materials Database"}, "values": {"has_imaginary_modes": true, "most_imaginary_frequency_cm-1": -18, "most_imaginary_at": "q = (1, 0, 0) ≡ (0, 1, 0)", "highest_frequency_cm-1": 919, "optical_frequencies_at_gamma_cm-1": [15, 68, 120, 120, 139, 139, 144, 186, 186, 214, 219, 228, 236, 239, 249, 262, 268, 269, 276, 288, 316, 323, 326, 327, 355, 362, 366, 383, 385, 405, 410, 414, 431, 451, 487, 512, 590, 734, 738, 820, 825, 836, 861, 871, 877], "highest_longitudinal_frequency_at_gamma_cm-1": 918, "frequencies_at_zone_boundary_cm-1": {"q = (1, 0, 0) ≡ (0, 1, 0)": [-18, 64, 96, 119, 132, 139, 142, 146, 154, 175, 191, 204, 213, 216, 221, 232, 243, 244, 253, 255, 264, 282, 286, 286, 317, 335, 342, 347, 367, 372, 380, 395, 397, 400, 405, 438, 452, 476, 521, 590, 784, 804, 811, 818, 835, 840, 884, 916], "q = (1/2, 1/2, 0)": [25, 72, 90, 106, 127, 139, 141, 156, 159, 174, 175, 183, 193, 210, 211, 211, 233, 235, 260, 263, 271, 275, 289, 315, 317, 333, 347, 355, 360, 373, 381, 401, 404, 410, 432, 433, 445, 492, 521, 590, 762, 773, 835, 836, 847, 853, 868, 901], "q = (1/2, 1/2, 1/2)": [59, 80, 101, 119, 122, 130, 148, 159, 167, 176, 182, 189, 196, 203, 209, 214, 242, 254, 262, 263, 279, 293, 297, 299, 327, 328, 337, 349, 360, 372, 380, 386, 395, 410, 416, 443, 446, 456, 566, 580, 746, 786, 823, 841, 848, 851, 861, 911], "q = (0, 0, 1/2)": [63, 63, 76, 76, 110, 110, 139, 139, 163, 163, 194, 194, 203, 203, 224, 224, 230, 230, 263, 263, 301, 301, 304, 304, 327, 327, 356, 356, 365, 365, 393, 393, 404, 404, 424, 424, 442, 442, 578, 578, 737, 737, 822, 822, 864, 864, 896, 896], "q = (1, 0, 1/2) ≡ (0, 1, 1/2)": [76, 76, 121, 121, 136, 136, 163, 163, 168, 168, 186, 186, 193, 193, 227, 227, 246, 246, 254, 254, 280, 280, 306, 306, 320, 320, 352, 352, 371, 371, 387, 387, 402, 402, 409, 409, 436, 436, 569, 569, 803, 803, 812, 812, 839, 839, 895, 895]}, "dispersion_cm-1": {"(ζ, 0, 0)": {"ζ = 0": [0, 0, 0, 15, 70, 120, 120, 139, 140, 144, 186, 200, 215, 219, 235, 236, 239, 249, 262, 269, 269, 283, 288, 316, 326, 327, 355, 356, 362, 383, 385, 404, 405, 414, 431, 435, 451, 487, 512, 590, 738, 812, 820, 825, 858, 861, 871, 877], "ζ = 1/2*": [48, 61, 87, 99, 127, 130, 145, 157, 162, 173, 182, 189, 189, 196, 210, 225, 238, 245, 250, 253, 273, 302, 303, 312, 323, 326, 338, 352, 354, 363, 389, 404, 404, 406, 419, 435, 447, 489, 520, 590, 762, 811, 817, 824, 850, 851, 882, 885], "ζ = 1": [-18, 64, 96, 119, 132, 139, 142, 146, 154, 175, 191, 204, 213, 216, 221, 232, 243, 244, 253, 255, 264, 282, 286, 286, 317, 335, 342, 347, 367, 372, 380, 395, 397, 400, 405, 438, 452, 476, 521, 590, 784, 804, 811, 818, 835, 840, 884, 916]}, "(0, ζ, 0)": {"ζ = 0": [0, 0, 0, 15, 68, 120, 120, 139, 139, 144, 186, 186, 214, 219, 228, 236, 239, 254, 262, 268, 269, 276, 302, 317, 323, 327, 342, 355, 366, 383, 385, 402, 410, 414, 422, 450, 451, 487, 524, 590, 733, 738, 825, 836, 851, 861, 877, 918], "ζ = 5/12*": [-42, 46, 67, 72, 120, 122, 129, 140, 160, 170, 179, 189, 202, 206, 207, 223, 233, 237, 253, 278, 278, 292, 299, 308, 325, 336, 338, 356, 366, 377, 383, 403, 406, 412, 413, 434, 458, 483, 524, 590, 746, 756, 832, 833, 844, 863, 868, 919], "ζ = 1/2*": [-42, 55, 67, 81, 120, 132, 139, 149, 167, 175, 178, 186, 196, 198, 206, 221, 233, 239, 251, 275, 280, 287, 302, 306, 326, 335, 340, 353, 367, 377, 383, 398, 405, 411, 411, 433, 457, 482, 523, 590, 752, 762, 830, 835, 842, 857, 870, 919], "ζ = 1": [-18, 64, 96, 119, 132, 139, 142, 146, 154, 175, 191, 204, 213, 216, 221, 232, 243, 244, 253, 255, 264, 282, 286, 286, 317, 335, 342, 347, 367, 372, 380, 395, 397, 400, 405, 438, 452, 476, 521, 590, 784, 804, 811, 818, 835, 840, 884, 916]}, "(0, 0, ζ)": {"ζ = 0": [0, 0, 0, 15, 120, 120, 122, 139, 144, 146, 186, 196, 215, 219, 233, 236, 239, 249, 262, 269, 271, 281, 288, 316, 326, 327, 342, 355, 362, 383, 385, 404, 405, 410, 414, 431, 451, 487, 512, 611, 734, 738, 820, 825, 861, 871, 877, 901], "ζ = 1/12*": [-8, 17, 26, 27, 115, 120, 125, 137, 147, 148, 185, 196, 215, 218, 229, 235, 243, 249, 259, 269, 273, 283, 289, 316, 326, 328, 341, 355, 361, 382, 386, 404, 405, 411, 414, 432, 451, 480, 519, 610, 734, 738, 820, 824, 861, 870, 878, 901], "ζ = 1/4*": [28, 47, 52, 73, 100, 123, 130, 135, 155, 162, 177, 196, 213, 214, 222, 232, 238, 245, 256, 267, 283, 293, 295, 317, 322, 332, 340, 356, 360, 379, 386, 403, 406, 411, 414, 432, 448, 454, 543, 602, 735, 738, 821, 824, 862, 867, 886, 900], "ζ = 1/2": [63, 63, 76, 76, 110, 110, 139, 139, 163, 163, 194, 194, 203, 203, 224, 224, 230, 230, 263, 263, 301, 301, 304, 304, 327, 327, 356, 356, 365, 365, 393, 393, 404, 404, 424, 424, 442, 442, 578, 578, 737, 737, 822, 822, 864, 864, 896, 896]}}, "density_of_states": {"bin_width_cm-1": 50, "percent_of_modes": [1, 5, 9, 12, 11, 9, 9, 11, 10, 2, 1, 3, 0, 0, 1, 3, 6, 5, 1], "percent_imaginary": 0.2}, "mean_frequency_cm-1": null, "zero_point_energy_meV_per_atom": null, "vibrational_entropy_J_per_K_mol_atoms": null, "isochoric_heat_capacity_J_per_K_mol_atoms": null}, "ground_state": {"method": "r²SCAN+U", "program": "our DFT code", "energy_above_hull_meV_per_atom": 51, "magnetic_order": "antiferromagnetic", "kind_of_order_is_decided_in_this_method": false}, "notes_on_the_results": {"notes": ["There are imaginary modes at 1 of the 6 wavevectors that were calculated. The lowest calculated mode is 18i cm⁻¹ at the zone-boundary point q = (1, 0, 0) ≡ (0, 1, 0). It has 83% of its kinetic energy on Ca and 10% on O, and moves the atoms mostly along c. Ca moves furthest. So the crystal would probably distort at 0 K, unless zero-point motion prevents it. Heat can make such a structure stable, which harmonic phonons can't show. The interpolation between the waves goes down to 42i cm⁻¹, which may be its own error.", "The sums over the modes don't count as values, since they need every mode to be real. With every imaginary mode, which is 0.2% of all, taken as a real one of the same size, the sums over the zone give a mean frequency of 371 cm⁻¹, a zero-point energy of 69.0 meV per atom, and at 298 K an entropy of 19.7 and a heat capacity of 18.8 J/(K·mol of atoms). The lowest gap in the spectrum runs from 494 to 512 cm⁻¹.", "The forces are those of its calculated antiferromagnetic order at 0 K.", "The dispersion's lines are in the reciprocal axes of the conventional cell, and run from Γ up to the wave that doubles the primitive cell. A point with * is interpolated, which is least sure for the lowest branches, and can make a real mode imaginary. At ζ = 0 the longitudinal modes have their shift for that direction. A mode with * that lies below the lowest calculated one may be the interpolation's own error. Here the interpolation may well make the lowest modes too soft.", "The remaining notes are on the crystal's structure and ground state.", "The magnetic order is undecided, since the lowest states are too close to rank with confidence.", "The gap depends on the order: in r²SCAN+U and on the same k-points, another state, with a net moment of 1.0 μB per formula unit, has a gap that is 0.27 eV narrower.", "In our tests on oxides of tetravalent or pentavalent Cr, so narrow a gap in r²SCAN with a U was typically a quarter of HSE06's. So it may be several times too narrow, though the only one that we could set against measurement was too wide."]}, "run_times": {"this_property": ["Our DFT code, r²SCAN+U single point, 121 runs (spin-polarised): from 41 s (16 atoms, 320 k-points) to 7.1 min (32 atoms, 160 k-points) on 16 vCPUs, summing to 4.2 h.", "Our DFT code, PBEsol+U single point, 4 runs (16 atoms, spin-polarised): from 11 s (30 k-points, light settings) to 15 s (48 k-points) on 4 vCPUs (AMD EPYC), summing to 50 s.", "Our DFT code, PBEsol+U single point, 2 runs (16 atoms, spin-polarised): 19 s (240 k-points) and 21 s (245 k-points) on 16 vCPUs (AMD EPYC).", "Our DFT code, PBEsol+U search for the lowest filling of the orbitals, 2 runs (16 atoms, 18 k-points, spin-polarised, light settings): 11 to 36 s each on 4 vCPUs (AMD EPYC).", "Our DFT code, PBEsol+U relaxation (16 atoms, 100 k-points, spin-polarised, 6 steps): 19 s on 16 vCPUs (AMD EPYC).", "Our DFT code, PBEsol+U single point with band energies, 2 runs (16 atoms, 245 k-points, spin-polarised): 20 s (bands at 31 k-points) and 42 s (bands at 189 k-points) on 16 vCPUs (AMD EPYC).", "Our DFT code, PBEsol+U DFPT permittivity and Born charges with their ground state (16 atoms, 245 k-points, further k-points of its own for the field's response, spin-polarised): 77 s on 16 vCPUs (AMD EPYC).", "phonopy, phonon spectrum and thermal properties from given force constants (16 atoms): 5 s on 4 vCPUs (AMD EPYC).", "phonopy, phonon density of states from given force constants (16 atoms): 3 s on 4 vCPUs (AMD EPYC).", "phonopy, phonon dispersion from given force constants (16 atoms): 2 s on 4 vCPUs (AMD EPYC).", "Together these used 68 vCPU-hours."]}}